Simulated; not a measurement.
{"formula": "CsSmGeS4", "space_group": "P2_12_12_1", "property": "large polarons", "method": {"name": "r²SCAN+rVV10, by Fröhlich's model and Feynman's solution of it, from the band masses, the Born charges and the vibrations at Γ, with the response to a field in r²SCAN", "program": "our DFT code", "known_error": "In our tests on six simple semiconductors and halides, the electrons' coupling lay within 20% of the value that follows from measurements in five (listed by Devreese, arXiv:cond-mat/0004497) and was half of it in CuCl (whose measured phonon we took from memory), and holes, edges of d or f bands and compounds of Pb, Bi or Po weren't tested; none of those tests used our PAW files with 4f in the core."}, "notes": ["With 4f held in the core, the band edges are those of the other electrons, and the real crystal may have a 4f level between them.", "Masses are in electron masses, at the polar phonons' energy from each band edge, and α is the Fröhlich coupling. The model leaves out short-range forces, which can trap a carrier whatever its α.", "Here k is in the reciprocal vectors of the cell that is given.", "The remaining notes are on the crystal's structure and ground state.", "Sm is calculated as trivalent, with its 4f electrons held in the core, so their moment and levels are left out. Its PAW file is pslibrary's, regenerated with an added f projector that was set by agreement with VASP.", "Sm's empty 4f level may really lie below the conduction band, and narrow the gap.", "The gap in r²SCAN+rVV10 is usually too narrow, unless a real 4f level lies inside it."], "caution": "Some of these results are doubtful; see the notes after them.", "values": {"electron_frohlich_coupling": 3.73, "electron_polaron_binding_meV": 94, "electron_polaron_mass_m_e": null, "hole_frohlich_coupling": null, "hole_polaron_binding_meV": null, "hole_polaron_mass_m_e": null, "mean_longitudinal_polar_phonon_meV": 24}, "structure": {"cell": {"a": 6.478, "b": 6.766, "c": 17.681}, "sites": [["Cs", "4a", 0.0069, 0.0087, 0.0314], ["Sm", "4a", 0.2067, 0.0168, 0.7729], ["Ge", "4a", 0.2094, 0.5175, 0.1647], ["S", "4a", 0.0596, 0.0144, 0.4095], ["S", "4a", 0.0613, 0.2443, 0.6447], ["S", "4a", 0.0995, 0.7527, 0.6525], ["S", "4a", 0.106, 0.5763, 0.2818]], "relaxed_in": "r²SCAN+rVV10", "starting_structure": "a calculated one from the Materials Project"}, "ground_state": {"method": "r²SCAN+rVV10", "program": "our DFT code", "energy_above_hull_meV_per_atom": 0, "magnetic_order_without_4f_moments": "none"}, "notes_on_the_results": {"notes": ["ε∞ is 4.52 and ε₀ is 9.18, and 1/ε∞ − 1/ε₀, as a mean over directions, is 0.111. The longitudinal polar modes that screen most lie between 11 and 53 meV. One mean stands for them only roughly.", "Electrons, at the zone-boundary point k = (0.5, 0, 0.5): the conductivity mass is 1.2, and α uses ⟨√m⟩² = 1.8, over 2 bands. Summed over the polar modes, α is 3.73, and with a mean phonon of 24 meV the length √(ħ/2mω) is 9.4 Å. The polaron is bound by 93.5 meV, and its mass is 4.8. With the band's anisotropy, the coupling adds to the polaron's mass, to first order, as α = 5.56 would in a round band. The bands' mixing, which is left out, would make the polaron heavier. By direction and band, the masses run from about 0.51 to 78 or more, so one mass stands for them only roughly. The polaron's mass counts as no value, since at so strong a coupling it rises steeply with any error in α, and the carrier may trap itself.", "Holes, at Γ: by our interpolation, one of their bands is flat, or curves the other way, in some direction, so no mass is given, and the model isn't applied.", "Each band within 0.12 eV of an edge is calculated out to 0.4 Å⁻¹ from it, and interpolated smoothly between the calculated directions. The conductivity mass is from the carriers' mean squared speed in those bands, by Boltzmann's weights. Their kT is set to two fifths of the phonons' energy, so that a parabolic band's current would be carried at that energy.", "For the coupling and the range of masses, a band is taken as a parabola in each direction, which understates α and the polaron's mass where it flattens further out. Where it doesn't reach the phonons' energy, the parabola is fitted where it comes nearest to that, and is rough. In the coupling, a split-off band counts by its Boltzmann factor at 300 K, or is left out if it's over 0.04 eV away and flat in some direction. A polaron's mass is the conductivity mass times the factor that Feynman's whole solution gives for the ellipsoid that best fits its band.", "The lowest vibration at Γ, at 19 cm⁻¹, is too near zero to tell whether the crystal would distort."]}, "run_times": {"this_property": ["Our DFT code, r²SCAN+rVV10 finite-difference Γ-point phonons with their ground state (28 atoms, 18 k-points): 70 min on 16 vCPUs (Intel Xeon).", "Our DFT code, r²SCAN DFPT permittivity and Born charges with their ground state (28 atoms, 18 k-points, 4×4×4 k-mesh for the field's response in a reduced basis): 12 min on 16 vCPUs (Intel Xeon).", "Our DFT code, r²SCAN+rVV10 single point with band energies, 2 runs (28 atoms, 12 k-points, bands at 56 k-points): 45 to 68 s each on 16 vCPUs (Intel Xeon).", "Our DFT code, r²SCAN+rVV10 single point with band energies (28 atoms, 12 k-points, bands at 338 k-points): 2.2 min on 16 vCPUs (Intel Xeon).", "Together these used 23 vCPU-hours."]}}